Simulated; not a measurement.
{"formula": "Hf3Ag2In3", "space_group": "Immm", "property": "relaxed structure and formation energy", "method": {"name": "r²SCAN", "program": "dft", "known_error": "On alloys and other crystals with few anions or none in our tests, it missed measured formation enthalpies by 0.05 eV per atom and volumes by 1.5% on average. Its competing phases and elements may have used any of our builds. Put on one zero, their energies agreed within 0.13 meV per atom in nine of ten, but about one magnetic run in fifty ended in another state."}, "notes": ["A learned potential took the relaxation's first steps, and DFT finished it. No distortion of lower symmetry was looked for, except any that an order of spins or orbitals brings, so the crystal may be unstable against one.", "The values with spin–orbit coupling rest on a further run, with no atom moved. All the others leave it out.", "The hull is built from a list of measured and predicted phases of these elements, in the same method. Most of those were relaxed by a learned potential and then loosely by DFT, which in a few left the potential's cell as it was.", "In our tests the cohesive energies of 22 transition metals missed by 0.4 eV per atom on average, and a compound carries its elements' errors in proportion.", "The states at the Fermi level are averaged over about 0.1 eV.", "A label such as Hf1 counts that element's sites, in the structure's order.", "The formation energy is relative to hcp Hf, fcc Ag and tetragonal In.", "Our list of phases has no other structure of this formula, so none was compared."], "values": {"formation_energy_eV_per_atom": -0.156, "energy_above_hull_meV_per_atom": 37, "cohesive_energy_eV_per_atom": 4.16, "band_gap_eV": 0.0, "states_at_fermi_level_per_eV_per_atom": 0.4, "unenhanced_sommerfeld_coefficient_mJ_per_K2_per_mol_of_atoms": 0.94, "density_g_per_cm3": 11.24, "volume_Å3_per_atom": 20.23, "magnetic_order": "none", "formation_energy_with_spin_orbit_eV_per_atom": -0.158, "band_gap_with_spin_orbit_eV": 0.0, "states_at_fermi_level_with_spin_orbit_per_eV_per_atom": 0.41, "dimensions_of_bonding": 3, "is_polar": false, "nearest_neighbours_Å": {"Ag–In": 2.91, "Hf–Ag": 2.94, "Hf–Hf": 3.1, "Hf–In": 3.12}, "neighbours": {"Hf1": "4 Hf at 3.10 Å and 8 In (4 at 3.13 and 4 at 3.15 Å) [cuboctahedron]", "Hf2": "4 Ag (2 at 2.94 and 2 at 2.96 Å), 2 Hf at 3.10 Å and 6 In (2 at 3.12 and 4 at 3.13 Å) [cuboctahedron]", "Ag": "4 In (2 at 2.91 and 2 at 2.93 Å), 4 Hf (2 at 2.94 and 2 at 2.96 Å) and 4 Ag at 3.13 Å [cuboctahedron]", "In1": "8 Hf (4 at 3.12 and 4 at 3.13 Å) and 4 In at 3.13 Å [cuboctahedron]", "In2": "4 Ag (2 at 2.91 and 2 at 2.93 Å), 2 In at 3.13 Å and 6 Hf (4 at 3.13 and 2 at 3.15 Å) [cuboctahedron]"}, "lowest_mixture_of_other_formulas": [{"formula": "HfIn", "space_group": "P4/mmm", "share_of_atoms": 0.75, "formation_energy_eV_per_atom": -0.257, "structure_is_by_analogy": true}, {"formula": "Ag", "share_of_atoms": 0.25}], "energy_above_that_mixture_meV_per_atom": 37}, "structure": {"cell": {"a": 4.397, "b": 4.452, "c": 16.538}, "sites": [["Hf", "2a", 0, 0, 0], ["Hf", "4j", 0.5, 0, 0.1319], ["Ag", "4i", 0, 0, 0.25], ["In", "2c", 0.5, 0.5, 0], ["In", "4j", 0.5, 0, 0.3655]], "relaxed_in": "r²SCAN", "before_relaxation": {"source": "a calculated one from the Alexandria database", "space_group": "Immm", "cell": {"a": 4.447, "b": 4.475, "c": 16.595}, "sites": [["Hf", "2a", 0, 0, 0], ["Hf", "4j", 0.5, 0, 0.1311], ["Ag", "4i", 0, 0, 0.2497], ["In", "2c", 0.5, 0.5, 0], ["In", "4j", 0.5, 0, 0.3659]]}}, "notes_on_the_results": {"notes": ["No lower state came from starting with parallel spins."]}, "run_times": {"relaxation_and_ground_state": ["The learned potential PET-MAD, first guess at the structure, which DFT may not use (8 atoms): 16 s on 4 vCPUs (AMD EPYC).", "r²SCAN single point, 5 runs (8 atoms): from 10 s (240 k-points, light settings) to 25 s (512 k-points) on 4 vCPUs (AMD EPYC), summing to 85 s.", "r²SCAN relaxation (8 atoms, 243 k-points, 6 steps): 10 s on 16 vCPUs (AMD EPYC).", "r²SCAN single point with band energies (8 atoms, 320 k-points, bands at 229 k-points): 13 s on 16 vCPUs (AMD EPYC).", "r²SCAN single point with density of states (8 atoms, 147 k-points, 1,176-point k-mesh for the density of states): 10 s on 16 vCPUs (AMD EPYC).", "r²SCAN+SOC single point with density of states (8 atoms, 147 k-points, 1,176-point k-mesh for the density of states): 31 s on 16 vCPUs (AMD EPYC).", "Together these used 24 vCPU-minutes."]}}